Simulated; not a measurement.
{"formula": "Li2CoAgH6", "space_group": "P-3m1", "property": "relaxed structure and formation energy", "method": {"name": "r²SCAN", "program": "dft", "known_error": "On compounds other than oxides and halides in our tests, it missed measured formation enthalpies by 0.06 eV per atom and volumes by 1.6% on average. Its competing phases and elements may have used any of our builds. Put on one zero, their energies agreed within 0.13 meV per atom in nine of ten, but about one magnetic run in fifty ended in another state."}, "notes": ["A learned potential took the relaxation's first steps, and DFT finished it. No distortion of lower symmetry was looked for, except any that an order of spins or orbitals brings, so the crystal may be unstable against one.", "The hull is built from a list of measured and predicted phases of these elements, in the same method. Most of those were relaxed by a learned potential and then loosely by DFT, which in a few left the potential's cell as it was.", "In our tests the cohesive energies of 22 transition metals missed by 0.4 eV per atom on average, and a compound carries its elements' errors in proportion.", "The formation energy leaves out zero-point energy, which matters with so much hydrogen.", "Our list of phases has no other structure of this formula, so none was compared.", "The gap in r²SCAN is typically 20 to 30% too narrow, by our tests.", "r²SCAN puts the magnetic metals Cr, Fe and Co too low in energy beside many of their compounds, so this crystal's energy above the hull may be too high."], "values": {"formation_energy_eV_per_atom": -0.2, "energy_above_hull_meV_per_atom": 60, "cohesive_energy_eV_per_atom": 2.68, "band_gap_eV": 1.67, "gap_is_direct": false, "least_direct_gap_eV": 2.22, "density_g_per_cm3": 3.33, "volume_Å3_per_atom": 9.31, "magnetic_order": "none", "dimensions_of_bonding": 3, "is_polar": false, "nearest_neighbours_Å": {"Co–H": 1.53, "Li–H": 1.99, "Ag–H": 2.11}, "neighbours": {"Li": "9 H (3 at 1.99 and 6 at 2.32 Å)", "Co": "6 H at 1.53 Å and 2 Ag at 2.56 Å (Ag–Co–Ag 180°) [CoH₆ octahedron]", "Ag": "6 H at 2.11 Å and 2 Co at 2.56 Å (Co–Ag–Co 180°)", "H": "1 Co at 1.53 Å, 3 Li (1 at 1.99 and 2 at 2.32 Å) and 1 Ag at 2.11 Å"}, "shortest_distances_of_other_pairs_Å": {"Li–Co": 2.7, "Li–Li": 2.87, "Li–Ag": 3.32}, "lowest_mixture_of_other_formulas": [{"formula": "Li3CoH6", "space_group": "P-31c", "share_of_atoms": 0.667, "formation_energy_eV_per_atom": -0.389, "structure_is_from": "our own calculations"}, {"formula": "H2", "share_of_atoms": 0.2}, {"formula": "Ag", "share_of_atoms": 0.1}, {"formula": "Co", "share_of_atoms": 0.033}], "energy_above_that_mixture_meV_per_atom": 60}, "structure": {"cell": {"a": 4.585, "c": 5.117}, "sites": [["Li", "2d", "1/3", "2/3", 0.1074], ["Co", "1a", 0, 0, 0], ["Ag", "1b", 0, 0, 0.5], ["H", "6i", 0.1585, 0.8415, 0.8301]], "relaxed_in": "r²SCAN", "before_relaxation": {"source": "a calculated one from the Alexandria database", "space_group": "P-3m1", "cell": {"a": 4.523, "c": 5.116}, "sites": [["Li", "2d", "1/3", "2/3", 0.1184], ["Co", "1a", 0, 0, 0], ["Ag", "1b", 0, 0, 0.5], ["H", "6i", 0.1621, 0.8379, 0.8279]]}}, "notes_on_the_results": {"notes": ["Through its 9 H, Li shares faces with 3 Li and 3 Co, edges with 3 Ag, and corners with 6 Li and 3 Ag. Through its 6 H, Co shares faces with 6 Li and 2 Ag. Through its 6 H, Ag shares faces with 2 Co, edges with 6 Li, and corners with 6 Li.", "The formation energy is relative to bcc Li, ferromagnetic fcc Co (lower in r²SCAN than its usual form), fcc Ag and H₂ molecules.", "No moments survive from a start with parallel spins.", "The band gap is indirect, from A to L. The least direct gap lies at a point near k = (0, 0.48, 0.44). Here k is in the reciprocal axes of the conventional cell."]}, "run_times": {"relaxation_and_ground_state": ["The learned potential PET-OMat, first guess at the structure, which DFT may not use (10 atoms): 10 s on 4 vCPUs (Intel Xeon).", "r²SCAN single point, 2 runs (10 atoms): 6 s (5×5×5 k-mesh, spin-polarised) and 9 s (486 k-points) on 4 vCPUs (Intel Xeon).", "r²SCAN relaxation (10 atoms, 5×5×5 k-mesh, 7 steps): 9 s on 4 vCPUs (Intel Xeon).", "r²SCAN single point with band energies, 3 runs (10 atoms, 5×5×5 k-mesh): from 5 s (bands at 27 k-points) to 14 s (bands at 98 k-points) on 4 vCPUs (Intel Xeon), summing to 29 s.", "Together these used 4.2 vCPU-minutes."]}}